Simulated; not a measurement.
{"material": "amorphous SiO₂/largely crystalline HfO₂ with an oxide layer of 75% Nd and 25% Mo", "family": "dipole layers between amorphous silica and largely crystalline hafnia", "design": {"dopant": "Nd", "codopant": "Mo", "share": 25}, "added_cations_1e14_per_cm2": {"Mo": 1.81, "Nd": 5.44}, "method": "Learned potentials made this structure. NEP89 quenched the two films, and PET-MAD relaxed them, and then, with every mass set to 25 u, melted the middle of the stack at 5000 K, held it at 3200 K for 4.5 ps, cooled it to 1400 K in 9 ps and then to 100 K, and relaxed it. r²SCAN in our DFT code at 500 eV (PAW, Γ point, dipole correction) then relaxed it for up to 12 steps, towards 0.12 eV/Å. Atoms tagged 0 stayed where the potentials put them, and those tagged 2 moved as one body. The undoped stacks' and crystalline oxides' values were calculated beforehand in our DFT code, with the same PAW files. A threshold shift is the vacuum step of a blank, which is the same stack with a layer of HfO₂, less this stack's. The learned potential is poor for open 4f shells, so it melted La in place of Nd, and only the DFT relaxation tells the two apart. There Nd is trivalent, with its 4f electrons held in the core, so their levels are left out of the gap.", "check_against_measurements": "This method missed its check: for six elements, differences between mean shifts were 0.32 V off, where 0.25 was allowed and predicting no change gives 0.44. That supports a large change's direction, and not its size. The other quantities are unchecked. No measured shift was compared for Mo. No measured shift was compared for Nd.", "limits": "There is no silicon channel, gate metal or fixed charge, and the layer was put at the interface by hand. The potentials have no explicit long-range electrostatics. PET-MAD's energies favour large dipoles more than r²SCAN's do, so it probably exaggerates differences between layers. The slab's free faces can set its gap. The melt's height is fixed by an assumed volume for each oxide, which the added thickness mostly repeats.", "note": "This is one small glass. Its step scatters from glass to glass by 0.6 to 1.2 V, depending on the layer, so only the mean of many is a prediction. A state's shares are as our DFT code divides it among the atoms, and another division would give other shares.", "caution": "Some of these results are doubtful; see the notes after them.", "zero_of_the_shifts": "The blank only adds HfO₂ to HfO₂, which should shift nothing, yet its vacuum step lies 0.26 ± 0.05 V from that of the stack with no layer, for an unknown cause. So the zero of these shifts is unsure by about that much, and those from the blank were mostly more negative than the measured ones.", "threshold_shift_of_all_cells_V": {"mean": -0.444, "standard_error": 0.076, "cells": 126, "mean_from_the_stack_with_no_layer": -0.181}, "r2SCAN": {"vacuum_step_hafnia_less_silica_eV": -0.356, "slab_gap_eV": 2.33, "highest_filled_state_shares": {"O": 0.95, "Si": 0.0, "Hf": 0.05, "Nd": 0.01, "Mo": 0.0}, "lowest_empty_state_shares": {"O": 0.36, "Si": 0.01, "Hf": 0.02, "Nd": 0.02, "Mo": 0.59}, "threshold_shift_V": -1.039, "largest_force_left_eV_per_angstrom": 0.059, "dopants": {"Mo": {"effective_coordination_number": 4.13, "oxygen_bond_angstrom": 1.789, "share_of_its_oxygens_on_Si": 0.22, "share_of_its_oxygens_on_Hf": 0.33}, "Nd": {"effective_coordination_number": 5.34, "oxygen_bond_angstrom": 2.368, "share_of_its_oxygens_on_Si": 0.37, "share_of_its_oxygens_on_Hf": 0.53}}, "Si_O_Si_bridges": 44, "oxygens_on_one_Si": 8, "O_O_bonds": 0}, "structure_from_the_learned_potentials": {"cell_angstrom": [10.5, 10.5, 30.0], "elements": "O O Si O Si O O O O O Si Si O O O O O O O Si O O Si O O O O O Si O O O O Si O Si O Si O O Si O O O Si O O O Si O Si Si Si Si Si O O O O O O O O O Si Si Si Si O Si O Si O O O Hf O O O O O O O Hf Hf O O O O O Hf Hf O O O O O O Hf Hf O O Hf O Hf O O Hf Hf O Hf Hf O O Hf O Hf O O Hf O O O O O O Hf O Hf O O Hf O O O Hf O Hf Hf O O Hf Hf O O Nd O Nd O O O O Mo O O Nd O O O Nd O Mo Nd O Nd O O", "tags": "11101100100001111100010011001010101110101001101101000000001100000111111121221212111222211121221111211111122112211222122221212222112211121122211211111111111111111111111", "positions_angstrom": [[4.045, 3.236, 13.957], [10.236, 4.576, 9.586], [2.088, 0.546, 9.578], [2.556, 7.418, 8.791], [1.183, 1.812, 12.081], [8.488, 10.245, 12.746], [2.048, 0.667, 7.964], [3.734, 3.728, 6.031], [1.442, 9.586, 9.957], [0.396, 8.59, 7.747], [4.088, 7.032, 8.441], [5.14, 9.681, 6.912], [4.251, 5.845, 7.354], [2.039, 0.688, 12.752], [4.088, 2.756, 11.285], [7.013, 4.302, 12.719], [0.102, 7.253, 9.903], [0.894, 5.592, 11.752], [7.866, 5.01, 7.642], [4.957, 4.532, 6.715], [5.914, 10.472, 8.114], [8.173, 0.024, 9.428], [1.022, 4.642, 8.605], [4.654, 8.32, 7.651], [6.074, 1.475, 10.244], [6.354, 8.837, 10.247], [7.579, 8.41, 7.942], [7.849, 2.363, 8.381], [8.722, 1.345, 12.55], [9.134, 9.117, 5.87], [10.229, 1.822, 12.781], [1.551, 3.405, 7.693], [7.132, 4.278, 10.026], [1.189, 8.236, 9.095], [4.972, 7.983, 12.4], [10.248, 5.847, 10.62], [4.878, 0.506, 12.491], [7.139, 3.821, 8.461], [2.587, 7.386, 11.218], [9.204, 5.132, 5.499], [2.423, 5.834, 11.124], [6.347, 9.361, 5.837], [3.873, 10.435, 6.239], [2.249, 5.047, 9.664], [4.713, 1.265, 11.098], [7.524, 7.031, 5.756], [6.594, 6.427, 11.542], [1.23, 1.65, 10.426], [2.306, 0.413, 6.381], [3.616, 0.456, 10.145], [7.704, 5.474, 6.093], [7.001, 9.549, 8.937], [0.225, 5.644, 5.886], [2.143, 3.384, 6.151], [7.676, 8.526, 6.317], [5.615, 3.677, 7.932], [6.231, 4.824, 5.687], [2.024, 1.841, 5.647], [4.849, 6.762, 9.821], [8.434, 1.967, 11.083], [0.423, 7.21, 5.43], [0.58, 5.734, 7.48], [1.295, 9.807, 5.715], [1.266, 4.502, 5.322], [0.193, 8.676, 6.155], [5.632, 7.597, 10.992], [7.435, 5.086, 11.368], [7.62, 1.504, 9.776], [8.926, 5.68, 11.49], [7.676, 3.598, 14.081], [3.491, 5.131, 12.162], [3.424, 3.521, 12.541], [9.188, 6.881, 22.844], [8.998, 5.422, 18.964], [7.439, 9.634, 24.617], [5.691, 8.345, 24.237], [3.778, 1.843, 17.035], [2.193, 4.361, 22.654], [2.844, 2.831, 19.398], [3.942, 1.951, 24.676], [7.46, 8.241, 20.889], [2.13, 0.216, 18.993], [7.416, 5.545, 21.04], [9.195, 3.103, 24.242], [0.44, 0.517, 23.143], [5.696, 4.353, 22.657], [0.444, 1.951, 24.67], [7.778, 2.018, 13.686], [0.401, 0.27, 21.023], [5.424, 2.52, 19.647], [9.189, 8.346, 24.236], [9.218, 9.368, 20.472], [3.936, 9.636, 24.611], [7.44, 7.194, 24.664], [9.14, 0.269, 19.034], [2.132, 5.153, 18.674], [7.514, 3.014, 20.883], [0.904, 2.343, 17.512], [7.44, 5.762, 23.137], [3.991, 1.205, 18.978], [0.558, 8.311, 20.32], [6.131, 5.167, 18.827], [5.681, 9.309, 20.449], [0.507, 2.991, 20.62], [2.174, 9.481, 20.565], [3.938, 7.196, 24.663], [3.94, 4.391, 24.609], [0.3, 1.517, 19.207], [2.453, 3.476, 17.319], [0.436, 9.637, 24.608], [3.939, 5.764, 23.137], [7.522, 6.837, 19.411], [7.392, 0.267, 20.988], [7.444, 1.949, 24.678], [3.941, 0.517, 23.149], [0.442, 4.392, 24.605], [5.822, 4.178, 20.622], [5.694, 9.604, 22.659], [2.191, 6.884, 22.839], [5.695, 3.1, 24.244], [2.193, 1.632, 22.855], [1.755, 4.675, 15.908], [5.69, 6.878, 22.847], [5.917, 7.903, 18.886], [2.188, 9.607, 22.653], [9.193, 4.356, 22.654], [2.193, 3.103, 24.24], [5.694, 1.628, 22.862], [2.729, 8.163, 15.687], [9.014, 4.332, 14.468], [9.191, 1.632, 22.858], [7.442, 0.515, 23.15], [0.447, 5.522, 20.936], [3.983, 0.281, 20.968], [7.05, 5.786, 16.463], [2.189, 8.348, 24.233], [2.189, 7.907, 17.56], [7.409, 1.581, 19.411], [0.44, 5.766, 23.132], [7.445, 4.39, 24.612], [9.184, 9.607, 22.657], [9.24, 4.135, 20.489], [2.086, 4.308, 20.546], [0.441, 7.196, 24.659], [7.558, 7.593, 14.028], [0.61, 5.222, 14.196], [3.989, 5.205, 20.894], [0.316, 6.806, 18.557], [3.782, 8.291, 20.274], [3.416, 9.809, 14.894], [6.98, 2.796, 17.548], [9.352, 9.249, 15.38], [8.016, 9.279, 14.337], [1.789, 3.272, 12.531], [8.942, 8.097, 18.827], [2.914, 9.169, 12.552], [6.685, 10.089, 15.12], [9.11, 2.697, 19.058], [5.773, 0.126, 18.892], [4.764, 1.189, 14.868], [4.482, 4.478, 16.941], [6.256, 4.324, 17.022], [4.052, 6.71, 18.455], [1.67, 7.426, 14.237], [5.596, 6.264, 14.117], [4.354, 7.095, 15.779], [6.425, 3.694, 15.12]]}, "structure_after_r2SCAN": {"cell_angstrom": [10.5, 10.5, 30.0], "elements": "O O Si O Si O O O O O Si Si O O O O O O O Si O O Si O O O O O Si O O O O Si O Si O Si O O Si O O O Si O O O Si O Si Si Si Si Si O O O O O O O O O Si Si Si Si O Si O Si O O O Hf O O O O O O O Hf Hf O O O O O Hf Hf O O O O O O Hf Hf O O Hf O Hf O O Hf Hf O Hf Hf O O Hf O Hf O O Hf O O O O O O Hf O Hf O O Hf O O O Hf O Hf Hf O O Hf Hf O O Nd O Nd O O O O Mo O O Nd O O O Nd O Mo Nd O Nd O O", "tags": "11101100100001111100010011001010101110101001101101000000001100000111111121221212111222211121221111211111122112211222122221212222112211121122211211111111111111111111111", "positions_angstrom": [[4.262, 3.158, 13.865], [10.256, 4.562, 9.598], [2.13, 0.524, 9.579], [2.556, 7.418, 8.791], [1.3, 1.796, 12.081], [8.598, 10.283, 12.686], [2.048, 0.667, 7.964], [3.734, 3.728, 6.031], [1.441, 9.586, 9.953], [0.396, 8.59, 7.747], [4.088, 7.032, 8.441], [5.14, 9.681, 6.912], [4.251, 5.845, 7.354], [2.105, 0.618, 12.711], [4.133, 2.691, 11.22], [7.104, 4.339, 12.68], [0.131, 7.244, 9.91], [0.958, 5.552, 11.75], [7.866, 5.01, 7.642], [4.957, 4.532, 6.715], [5.914, 10.472, 8.114], [8.203, 0.006, 9.395], [1.022, 4.642, 8.605], [4.654, 8.32, 7.651], [6.145, 1.424, 10.268], [6.344, 8.848, 10.247], [7.579, 8.41, 7.942], [7.849, 2.363, 8.381], [8.836, 1.382, 12.492], [9.134, 9.117, 5.87], [10.333, 1.861, 12.737], [1.551, 3.405, 7.693], [7.146, 4.296, 10.013], [1.189, 8.236, 9.095], [5.001, 7.941, 12.429], [10.304, 5.837, 10.631], [4.892, 0.406, 12.44], [7.139, 3.821, 8.461], [2.619, 7.373, 11.231], [9.204, 5.132, 5.499], [2.486, 5.821, 11.113], [6.347, 9.361, 5.837], [3.873, 10.435, 6.239], [2.267, 5.053, 9.642], [4.748, 1.191, 11.06], [7.524, 7.031, 5.756], [6.652, 6.46, 11.51], [1.332, 1.672, 10.422], [2.306, 0.413, 6.381], [3.675, 0.396, 10.079], [7.704, 5.474, 6.093], [7.001, 9.549, 8.937], [0.225, 5.644, 5.886], [2.143, 3.384, 6.151], [7.676, 8.526, 6.317], [5.615, 3.677, 7.932], [6.231, 4.824, 5.687], [2.024, 1.841, 5.647], [4.862, 6.764, 9.816], [8.539, 1.98, 11.02], [0.423, 7.21, 5.43], [0.58, 5.734, 7.48], [1.295, 9.807, 5.715], [1.266, 4.502, 5.322], [0.193, 8.676, 6.155], [5.639, 7.597, 11.001], [7.488, 5.125, 11.331], [7.671, 1.486, 9.764], [8.971, 5.719, 11.467], [7.831, 3.644, 14.005], [3.578, 5.088, 12.1], [3.559, 3.485, 12.501], [9.562, 6.822, 22.717], [9.357, 5.358, 18.833], [7.813, 9.575, 24.491], [6.065, 8.286, 24.111], [4.109, 1.8, 16.894], [2.567, 4.302, 22.527], [3.21, 2.755, 19.293], [4.316, 1.892, 24.55], [7.817, 8.192, 20.762], [2.506, 0.157, 18.855], [7.79, 5.492, 20.909], [9.569, 3.044, 24.115], [0.814, 0.458, 23.017], [6.07, 4.294, 22.53], [0.818, 1.892, 24.544], [7.901, 2.062, 13.625], [0.777, 0.24, 20.891], [5.788, 2.49, 19.495], [9.563, 8.287, 24.11], [9.574, 9.331, 20.354], [4.31, 9.577, 24.485], [7.814, 7.135, 24.538], [9.507, 0.211, 18.898], [2.469, 5.075, 18.562], [7.871, 2.958, 20.75], [1.252, 2.279, 17.384], [7.814, 5.703, 23.011], [4.356, 1.161, 18.837], [0.922, 8.278, 20.323], [6.465, 5.168, 18.747], [6.042, 9.254, 20.313], [0.865, 2.944, 20.488], [2.552, 9.444, 20.443], [4.312, 7.137, 24.537], [4.314, 4.332, 24.483], [0.661, 1.459, 19.081], [2.776, 3.438, 17.192], [0.81, 9.578, 24.482], [4.313, 5.706, 23.011], [7.888, 6.808, 19.273], [7.766, 0.219, 20.851], [7.818, 1.89, 24.552], [4.315, 0.458, 23.023], [0.816, 4.333, 24.478], [6.196, 4.127, 20.507], [6.068, 9.545, 22.532], [2.565, 6.825, 22.713], [6.069, 3.041, 24.118], [2.567, 1.573, 22.729], [2.084, 4.563, 15.742], [6.064, 6.819, 22.721], [6.269, 7.859, 18.759], [2.562, 9.548, 22.527], [9.567, 4.298, 22.528], [2.567, 3.044, 24.113], [6.068, 1.57, 22.736], [2.931, 8.063, 15.715], [9.195, 4.361, 14.334], [9.565, 1.573, 22.731], [7.816, 0.456, 23.024], [0.826, 5.469, 20.807], [4.35, 0.226, 20.83], [7.295, 5.838, 16.364], [2.563, 8.289, 24.106], [2.488, 7.814, 17.608], [7.769, 1.537, 19.276], [0.814, 5.708, 23.005], [7.819, 4.331, 24.486], [9.558, 9.548, 22.531], [9.592, 4.074, 20.359], [2.462, 4.217, 20.429], [0.815, 7.137, 24.533], [7.625, 7.72, 14.001], [0.813, 5.172, 14.142], [4.356, 5.156, 20.742], [0.719, 6.719, 18.708], [4.14, 8.225, 20.16], [3.567, 9.706, 14.875], [7.379, 2.841, 17.399], [9.475, 9.353, 15.314], [8.122, 9.394, 14.303], [1.921, 3.238, 12.577], [9.345, 8.04, 18.735], [2.985, 9.096, 12.636], [6.829, 10.261, 15.099], [9.472, 2.638, 18.939], [6.139, 0.08, 18.761], [4.869, 1.108, 14.764], [4.778, 4.462, 16.933], [6.563, 4.346, 16.965], [4.388, 6.632, 18.414], [1.85, 7.359, 14.248], [5.85, 6.265, 14.146], [4.574, 7.043, 15.787], [6.597, 3.801, 15.041]]}, "notes_on_the_results": {"known_limit": "Where our DFT code holds a lanthanide's 4f shell in the core, it uses pslibrary's PAW files with an added f projector. That projector was set by agreement with VASP, so a repeat in VASP isn't wholly independent. "}, "run_times": ["melt and quench of 2 cells with the learned potential PET-MAD, 64 runs (167 atoms): 3,159 to 6,174 s each on 4 vCPUs (AMD EPYC).", "r²SCAN relaxation in our DFT code, 128 runs (167 atoms): 173 to 892 s each on 16 vCPUs (AMD EPYC, Intel Xeon).", "HSE06 single point in our DFT code, 4 runs (167 atoms): 528 to 905 s each on 16 vCPUs (AMD EPYC)."]}